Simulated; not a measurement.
{"film": "Ir", "face": "Ir(100)", "precursor": "Ir(acac)3", "co_reactants": ["O3"], "abbreviations": {"Hacac": "acetylacetone (enol), C5H8O2", "acac": "acetylacetonate, C5H7O2"}, "about": "A calculated cycle of thermal atomic layer deposition (ALD), in growth on one face of the film itself, so it says nothing of nucleation on another material. Its values are calculated, and use a measurement only where they say so. The precursor and the process may never have been tried, and volatility wasn't calculated. * marks an adsorbed species, (g) a gas and (s) a solid. Formulas show which atoms are joined, and no multiple bonds.", "caveat": "In rev-vdW-DF2's tests of this slab with Cl, CO and an adatom, a finer k-mesh than the energies' moved an energy of adsorption by up to 0.009 eV (0.5%), a wider cell (where the site was the same) by 0.02 eV (0.9%), and more held layers by 0.06 eV (3.3%), where the percentages are of those energies' mean size. This face is as it was cut. A real clean Ir(100) takes on a denser, nearly hexagonal top layer, which many adsorbates undo, and which wasn't calculated.", "series": ["Thermal ALD on Ir(100) with O3, in which the metal's precursor changes", "Thermal ALD on Ir(100) from Ir(acac)3, in which the co-reactant changes", "Thermal ALD from Ir(acac)3 and O3, in which the film or its face changes"], "conditions": "Ir(acac)3 at 10 Pa for 2 s, then O3 at 100 Pa for 10 s, each followed by 5 s in vacuum.", "method": {"slab": "The slab was cut from the crystal at rev-vdW-DF2's lattice (a = 3.859 Å), and is 7.7 Å thick, with its lowest 60% of atoms held. In rev-vdW-DF2 its surface energy is 22% above that of the lowest face that was tried, (111).", "dft": "Plane-wave PAW DFT in our DFT code. Each adsorbed fragment and each step was calculated alone on a slab about 11 to 14 Å wide. Learned potentials proposed poses and paths, and rev-vdW-DF2 gave the structures and the adsorbates' harmonic vibrations. r²SCAN+rVV10, optB88-vdW and RPBE are single points on those. optB88-vdW is close kin to rev-vdW-DF2, so their agreement shows little. RPBE has no dispersion, and can leave a molecule unbound on those structures, which acts as a false barrier to its landing, so its kinetics means little for bulky precursors.", "network": "The steps were listed by rule: the loss of each ligand, the scissions of small fragments, chosen transfers of H and of ligands, and the ways to volatile products. A step outside that list may be faster. A metal complex or silane that any of our cycles doses is taken only in the pose in which it lands, even where a step makes it on the face. Some have a form that is lower by 0.2 to about 2 eV, so such a step can be far too slow. A larger ligand breaks down only by the one or two routes that a rough search with the learned potential PET-MAD found easiest, and takes H in one order. That choice matters: for one Ru precursor, adding other cycles' carbon fragments cut the growth 7 to 600 times, and the precursor's own deposition thousands of times.", "rates": "Harmonic transition-state theory, on the adsorbates' own modes less a saddle's lowest, with those under 50 cm⁻¹ raised to that, and ideal gases with their full entropy. There's no tunnelling, and equivalent paths count once. Diffusion and a molecule's landing in its adsorbed state are assumed to have no barrier. An atom joins or leaves a solid, with no barrier, as a bare adatom. On a flat face a lone one usually lies well above the solid, so the last ligand may leave more easily at a real step or island. A metal atom can also do so with one of the face's O, as at a kink, and in a further run with one halogen. Either can give etching, which may or may not be real. Where DFT's layers of a compound film's own elements, or of Al or Zn, gather into islands, atoms also pass straight between those and the solids, which can speed etching as well as growth, though a step's values are a lone adatom's. Other atoms first have to leave theirs.", "simulation": "Our own mean-field rate equations, with 15 sites a nm² and nothing fitted to measurements, ran from the clean face for up to 100 cycles. Residues can go on building up for thousands, so even a growth that isn't marked as still changing may later fall, or stop. By-products never return, one with a metal, Si or B but no C or H leaves no faster than its vapour pressure in that functional allows (where it isn't also a reactant, and the calculated solids and 100 Pa of O2 can make it up; RPBE's is often many powers of ten above the others', and can give false etching), and the face keeps its structure. In a cycle, residues stay on top and block the face, and a solid that their chemical potentials favour is only noted. The precursor was also run by itself, on the steps that all its cycles on this face share, and once more with its metal's carbides, nitrides, oxides and phosphides free to grow and one atomic layer of the film within reach. Any carbon of its own can also become graphite, with no barrier, in a third such run, and in no other. In those three its own O, and its N except on a nitride, are crowded as its other fragments are. No other solid has a surface of its own, so the model can miss the growth of an oxide that ends a real window. The cycles ended sooner only where they repeated exactly, or were very slow to integrate. Any others are marked as still changing if their deposit varied by over 5% plus 0.005 atoms a nm² in the last 30, unless they swing. A swing's mean can depend on the time steps. Bare foreign adatoms that are under 1e-20 a site name no solid, unless the face also holds islands of them, or bare carbon chains.", "crowding": "A fragment's binding weakens as in DFT's layers of it, or of one with the same two or more atoms other than H, and steeply beyond the densest, which a small cell can make too sharp for a large ligand. Any other, and NH3, is raised by the layer's spreading pressure times its van der Waals footprint, and if it's volatile by at most its binding. Any attraction in DFT's layers is left out, unless single atoms gather into islands. A gas with a calculated vapour pressure counts as volatile above 1e-4 Pa, a sharp switch that can itself start or stop the growth. Only this cycle's own layers lend their curves, so another cycle on this face may crowd the same fragment differently. A molecule that may lie on top of the layer takes almost no room, so one that evaporates slowly can pile up past a layer. A metal complex's saddle is raised as its reactants are, and any other by the mean of its two sides. There are no hydrogen bonds between unlike species, so NH3 and H2O are hindered too much. In 5678 of our rev-vdW-DF2 calculations of a fragment or a saddle in a layer of another, made after this rule was chosen, the mean rise was 0.52 eV, and 0.80 eV by this rule, whose mean error was 0.50 eV (77% of the rises' mean size). 40% of those layers were of O, CO, Cl or F, and 75% on pure metals. A full layer can jam, since a step's products need their whole size in it, which can give a false lack of growth. Growth can be very sensitive to those sizes: making one residue 7% smaller cut one cycle's a hundredfold, and giving fragments that differ only in H their own sizes, in place of one, moved some onsets by over 200 K, in several functionals alike. The model also assumes that H crowds only H, that bare metal atoms crowd only each other, that a co-reactant's own O, N, halogen, Si, B, Al or Zn species crowd only each other (but for O beside a halide or oxide precursor), and that all the rest crowd each other. In DFT's layers those groups do crowd each other. The assumption stands in for a real layer's defects and for reactions on top of it, so the groups' amounts can add up to more than a real face holds. One further run has a single group. Where a layer was calculated in two cells, and its lone fragment binds more strongly in the wider one than in the narrower, that gain is left out, as is any smaller repulsion."}, "checks_against_measurements": ["This model missed our pass mark against published processes (70% of each outcome right, and temperatures within 50 K, better than guessing their median and 75% in order). So did an earlier version, whose cases guided its changes. It ran at its own doses, on flat faces, and is fitted to no case, but wasn't built blind to any. Growth counted, self-limited or not, at any temperature that the paper tried, unless one foreign solid stayed favoured. The figures are rev-vdW-DF2's. Its new cases are too few for a pass. Of 6 processes that grew the metal, it grew it in 3, but all of those are just old cases with one more dose. In 6 that grew an oxide or a nitride, it grew no metal, but nothing else either. For 7 precursors, its temperatures of decomposition were a mean 219 K from the published ones (42% of the absolute temperature; +162 K with its sign), or 120 K (23%; +40 K) if their carbon can become graphite, against 85 K for guessing their median. Many of the published ones are only upper bounds, and one is disputed. On the old cases, which are no test of the changes, it grew the metal in 19 of the 24 that did (RPBE in 4, and rev-vdW-DF2 in 2 if every adsorbate crowds every other), and wrongly in 3 of the 11 that didn't. It was off by 78 K (16%; +58 K) in 18 lowest reported temperatures of growth, against 47 K for guessing, and by 267 K (50%; +255 K) in 8 of decomposition, or 126 K (24%; +37 K) with graphite, against 86 K. Temperatures outside 50 to 650 °C count as those ends, and without graphite 9 of the 15 precursors didn't decompose below 650 °C. Most of the processes that grew the metal burn the ligands of Ru, Rh or Ir, and none confirms the model's growth from a chloride, or of a silicide or an aluminide.", "The model also missed our pass mark on published processes for Co, Cu, Ni, Pt, W and four nitrides, with no silicide or aluminide among them. They were listed beforehand, but the model was then changed after runs on closely related cycles, and a few weren't calculated. In rev-vdW-DF2 it grew the metal in 13 of 15 that did (7 if every adsorbate crowds every other, and 4 in RPBE), though two of those were only a Cu precursor's own decomposition. The count stayed at 13 until more of nitrogen's steps were added, which made it 14, but that came after these results had been seen, so the gain is no test. It grew the metal in just 2 of 12 more that had been set aside as poorer tests. It grew a conducting nitride in 2 of 10 that did, and only from 450 °C. Of 28 that gave an oxide, another nitride or nothing, it wrongly grew the conductor in 11 (4 with that crowding), and nothing in 14. With O₂ or O₃ as the only co-reactant, all 12 processes of Co, Cu, Ni and W really gave oxides, but it gave the metal in 7. It was off by a mean 122 K (23% of the absolute temperature; +89 K with its sign) in 11 lowest reported temperatures of growth, most of all on the nitrides, against 79 K for guessing their median. In 11 temperatures of decomposition, many only bounds and none on Cu or Ni, it was off by 264 K (51%; +264 K), or 135 K (26%; +84 K) with graphite, against 66 K. Those figures count as 650 °C the 2 that didn't grow below that, and the 7 that didn't decompose (1 with graphite).", "Against the tabulated enthalpies of 26 whole reactions of 12 precursors (halides, carbonyls and RuO₄), for each molecule of precursor, the mean absolute error was 1.57 eV (47% of the mean size) in rev-vdW-DF2, 1.59 (47%) in r²SCAN+rVV10, 1.94 (57%) in optB88-vdW and 1.76 (52%) in RPBE. Every one was too far uphill in every method, so the methods' spread doesn't show this error. VASP repeated three of them in all but RPBE, and was a further 0.05 to 0.36 eV uphill (2% to 13% of the error). In rev-vdW-DF2, 93 differences between them of over 0.3 eV (5.1 on average) were 15% off, and 95% had the right sign. So rev-vdW-DF2 missed our pass mark (0.5 eV and 15%). For 3 that burn two precursors' ligands, the mean absolute error was 5.53 eV (8.9% of the mean size) in rev-vdW-DF2, 4.46 (7.1%) in r²SCAN+rVV10, 5.67 (9.1%) in optB88-vdW and 4.88 (7.8%) in RPBE. So rev-vdW-DF2 missed our pass mark (the same).", "Against 15 barriers of small molecules on Ru, Rh, Ir and NiAl, derived from measurements (three are those of functionals that match molecular beams, one of them RPBE), the mean absolute error was 0.41 eV (46% of the mean size) in rev-vdW-DF2, 0.50 (55%) in r²SCAN+rVV10, 0.35 (39%) in optB88-vdW and 0.16 (18%) in RPBE. On average rev-vdW-DF2 put the 7 from the gas 0.56 eV (77%) too low, the 5 splittings on the surface 0.29 eV (31%) too low and the 3 recombinations 0.28 eV (22%) too high. In rev-vdW-DF2, 29 differences between them of over 0.2 eV (0.87 on average) were 58% off, and 86% had the right sign. So rev-vdW-DF2 missed our pass mark (0.2 eV and 25%, with differences under 50% off and 85% right in sign). RPBE met it. Trends between faces are barely tested. No measured case had a halogen, a precursor or a large ligand, or was on Mo or a silicide.", "Against 9 binding energies of H, O and small molecules on Ru, Rh and Ir, derived from measurements, the mean absolute error was 0.33 eV (29% of the mean size) in rev-vdW-DF2, 0.49 (43%) in r²SCAN+rVV10, 0.33 (29%) in optB88-vdW and 0.29 (25%) in RPBE. In rev-vdW-DF2, all of them were too strong. RPBE's error is mostly that of NH₃ and two alkanes, which it binds too weakly or not at all. In rev-vdW-DF2, 7 differences between them of over 0.2 eV (0.61 on average) were 25% off, and 100% had the right sign. So rev-vdW-DF2 missed our pass mark (0.2 eV and 25%, with differences under 50% off and 85% right in sign). Trends between faces are barely tested. No measured case had a halogen, a precursor or a large ligand, or was on Mo or a compound."], "this_network": {"fragments": 89, "steps": {"with a saddle": 154, "with no saddle on their lowest proposed path": 5, "with an estimated top": 2, "dropped, since a fragment of theirs falls apart by itself": 2, "left out for want of a value": 1}, "layers": 11, "left_out": ["C2H5* → CH3* + CH2*"]}, "how_steps_are_given": "Each functional's list is the reaction energy and the barrier (electronic, in eV), and log10 of the rate constant per second at 200, 300 and 400 °C. All are for the bare face, and count from reactants that lie apart, so crowding changes them. A rate is the constant times each reactant's coverage, and a landing's is for one site at its dose's pressure. The bonds and the prefactor are rev-vdW-DF2's, and the prefactor goes with the electronic barrier at 300 °C. The lists of fastest steps rank only scissions, chosen transfers and desorption, and not additions or most other reverse steps, which may be faster.", "cycle": {"simulation": "rev-vdW-DF2's at 225 °C", "outcome": "self-limited growth", "its last cycle's balance for each Ir atom, to two figures, without traces but with side reactions, which an endless supply of gas can make huge": "Ir(acac)3(g) + 1.9e+07 O3(g) → Ir(s) + 14 CO2(g) + 1.1 CO(g) + 1.5 H2(g) + 2.8e+07 O2(g) + 9 H2O(g)", "route": "One closed route along that cycle's net flows, for one unit of Ir. Others run beside it, so its net reaction needn't be the balance.", "net": {"reaction": "Ir(acac)3(g) + 69/2 O3(g) → Ir(s) + 15 CO2(g) + 69/2 O2(g) + 21/2 H2O(g)", "electronic energy, and free energy at 200, 300 and 400 °C with each gas at 1 bar, in eV": {"rev-vdW-DF2": [-116.49, -133.1, -136.64, -140.1], "r²SCAN+rVV10": [-132.42, -149.04, -152.58, -156.03], "optB88-vdW": [-117.93, -134.55, -138.09, -141.55], "RPBE": [-122.44, -139.06, -142.6, -146.06]}, "agreement": "The functionals agree on the sign at 300 °C, where they differ by up to 15.94 eV, or 11% of its mean size.", "by_other_methods": {"about": "Enthalpy at 298 K, partly from measurement. The gases and the solid's free atoms are in each method, in Gaussians, with rev-vdW-DF2's vibrations. The atoms condense by their elements' measured enthalpies of sublimation (CRC Handbook, 2000), and a compound forms from its elements in rev-vdW-DF2. It has no spin–orbit coupling, whose lowering of a heavy atom would put deposition further downhill. No rate or simulation uses it. Against the tabulated enthalpies of 12 reductions of gaseous halides and oxides by H₂, the mean absolute error was 0.46 eV (20% of the mean size) in ωB97M-V, 0.55 (23%) in ωB97M(2) and 0.35 (15%) in CCSD(T). So ωB97M-V missed our pass mark (0.5 eV and 15%). On the 26 reactions by which the slabs' methods were checked, the mean absolute error was 0.72 eV (21% of the mean size) in ωB97M-V, 0.85 (25%) in ωB97M(2) and 0.32 (9.4%) in CCSD(T). On the 3 that burn ligands, the mean absolute error was 1.68 eV (2.7% of the mean size) in ωB97M-V, 1.68 (2.7%) in ωB97M(2) and 0.32 (2.1%) in CCSD(T) (on the 1 that gave a value). No scored case had Rh or Ir.", "enthalpy_at_25_°C_eV": {"ωB97M-V": -139.85, "ωB97M(2)": -138.37}}}, "doses": [{"dose": "Ir(acac)3", "sum": "Ir(acac)3(g) + 33/2 O* → Ir(s) + 6 CO2(g) + 21/2 H2O(g) + 9 C*", "steps": [{"step": "Ir(acac)3(g) → Ir(acac)3*", "rev-vdW-DF2": [-3.12, 0.0, 3.6, 3.5, 3.5], "r²SCAN+rVV10": [-3.92, 0.0, 3.6, 3.5, 3.5], "optB88-vdW": [-3.13, 0.0, 3.6, 3.5, 3.5], "RPBE": [0.43, 0.43, -10.4, -9.6, -9.0]}, {"step": "Ir(acac)3* → Ir(CH3C(O)CHC(CH2)O)(acac)2* + H*", "rev-vdW-DF2": [-2.02, 0.67, 7.1, 8.1, 8.8], "r²SCAN+rVV10": [-2.46, 0.62, 7.6, 8.5, 9.2], "optB88-vdW": [-1.78, 0.75, 6.2, 7.4, 8.2], "RPBE": [-0.5, 0.72, 6.5, 7.7, 8.5], "bonds_at_the_saddle": "C–H 1.31 Å", "log10_prefactor": 14.0}, {"step": "Ir(CH3C(O)CHC(CH2)O)(acac)2* → Ir(acac)2* + CH3C(O)CHC(CH2)O*", "rev-vdW-DF2": [-0.87, 1.13, 4.4, 6.4, 7.7], "r²SCAN+rVV10": [-0.88, 1.3, 2.6, 4.9, 6.4], "optB88-vdW": [-0.75, 1.12, 4.5, 6.4, 7.7], "RPBE": [-1.02, 0.52, 10.9, 11.7, 12.2], "bonds_at_the_saddle": "Ir–O 2.79 Å", "log10_prefactor": 16.3}, {"step": "Ir(acac)2* → Ir(acac)* + acac*", "rev-vdW-DF2": [-0.37, 0.77, 4.5, 6.0, 7.0], "r²SCAN+rVV10": [-0.44, 0.76, 4.7, 6.1, 7.1], "optB88-vdW": [-0.29, 0.76, 4.7, 6.1, 7.1], "RPBE": [-0.34, 0.78, 4.5, 6.0, 7.0], "bonds_at_the_saddle": "Ir–O 2.44 Å", "log10_prefactor": 12.8}, {"step": "Ir(acac)* → Ir(CH3C(O)CHC(CH2)O)* + H*", "rev-vdW-DF2": [-0.5, 0.59, 7.9, 8.8, 9.4], "r²SCAN+rVV10": [-0.65, 8.1, 9.0, 9.5], "optB88-vdW": [-0.48, 0.68, 7.0, 8.0, 8.7], "RPBE": [-0.4, 0.7, 6.7, 7.8, 8.6], "bonds_at_the_saddle": "C–H 1.44 Å", "log10_prefactor": 14.0}, {"step": "Ir(CH3C(O)CHC(CH2)O)* → Ir* + CH3C(O)CHC(CH2)O*", "rev-vdW-DF2": [0.03, 0.71, 5.3, 6.6, 7.5], "r²SCAN+rVV10": [0.0, 0.73, 5.0, 6.3, 7.3], "optB88-vdW": [0.08, 0.69, 5.4, 6.7, 7.6], "RPBE": [0.24, 0.73, 5.0, 6.3, 7.3], "bonds_at_the_saddle": "Ir–O 3.24 Å", "log10_prefactor": 12.8}, {"step": "CH3C(O)CHC(CH2)O* → CH2C(O)CHC(CH2)O* + H*", "times": "2", "rev-vdW-DF2": [-0.48, 0.58, 8.0, 8.9, 9.6], "r²SCAN+rVV10": [-0.62, 0.52, 8.6, 9.4, 10.0], "optB88-vdW": [-0.43, 0.65, 7.3, 8.4, 9.1], "RPBE": [-0.36, 0.66, 7.2, 8.2, 9.0], "bonds_at_the_saddle": "C–H 1.30 Å", "log10_prefactor": 14.1}, {"step": "CH2C(O)CHC(CH2)O* → CH2C(O)CHC(CH)O* + H*", "times": "2", "rev-vdW-DF2": [-0.07, 0.61, 7.9, 8.8, 9.5], "r²SCAN+rVV10": [-0.11, 0.63, 7.7, 8.7, 9.4], "optB88-vdW": [0.02, 0.7, 6.9, 8.0, 8.8], "RPBE": [-0.08, 0.6, 8.0, 8.9, 9.5], "bonds_at_the_saddle": "C–H 1.48 Å", "log10_prefactor": 14.2}, {"step": "CH2C(O)CHC(CH)O* → CHC(O)CHC(CH)O* + H*", "times": "2", "rev-vdW-DF2": [-0.12, 0.56, 8.4, 9.2, 9.8], "r²SCAN+rVV10": [-0.15, 0.59, 8.1, 9.0, 9.6], "optB88-vdW": [-0.04, 0.66, 7.4, 8.4, 9.1], "RPBE": [-0.14, 0.55, 8.6, 9.4, 9.9], "bonds_at_the_saddle": "C–H 1.48 Å", "log10_prefactor": 14.2}, {"step": "CHC(O)CHC(CH)O* → CHC(O)CC(CH)O* + H*", "times": "2", "note": "Its lowest proposed path had no saddle. Any further barrier is the height of a pose on that path over the lowest one.", "rev-vdW-DF2": [-0.39, 9.4, 10.3, 10.9], "r²SCAN+rVV10": [-0.35, 0.65, 8.4, 9.5, 10.3], "optB88-vdW": [-0.41, 0.55, 9.5, 10.4, 11.0], "RPBE": [-0.75, 0.19, 13.0, 13.1, 13.1], "log10_prefactor": 15.2}, {"step": "CHC(O)CC(CH)O* → CHC(O)CCO* + CH*", "times": "2", "rev-vdW-DF2": [-0.16, 0.84, 5.0, 6.5, 7.6], "r²SCAN+rVV10": [-0.24, 0.83, 5.1, 6.6, 7.6], "optB88-vdW": [-0.07, 0.82, 5.2, 6.7, 7.7], "RPBE": [-0.16, 0.84, 4.9, 6.5, 7.5], "bonds_at_the_saddle": "C–C 2.19 Å", "log10_prefactor": 13.9}, {"step": "CHC(O)CCO* → CHC(C)O* + CO*", "times": "2", "rev-vdW-DF2": [-0.79, 0.41, 9.1, 9.9, 10.4], "r²SCAN+rVV10": [-0.94, 0.37, 9.5, 10.2, 10.7], "optB88-vdW": [-0.84, 0.41, 9.2, 9.9, 10.4], "RPBE": [-0.95, 0.41, 9.1, 9.8, 10.4], "bonds_at_the_saddle": "C–C 1.88 Å", "log10_prefactor": 13.5}, {"step": "Ir* → Ir(s)", "reaction_energy_eV": {"rev-vdW-DF2": -0.85, "r²SCAN+rVV10": -0.91, "optB88-vdW": -0.74, "RPBE": -0.7}}, {"step": "acac* + O* → CH3C(O)2CHC(CH3)O*", "rev-vdW-DF2": [0.33, 0.46, 7.3, 8.1, 8.7], "r²SCAN+rVV10": [0.3, 0.48, 7.1, 8.0, 8.6], "optB88-vdW": [0.34, 0.45, 7.4, 8.2, 8.8], "RPBE": [0.52, 0.62, 5.5, 6.7, 7.5], "bonds_at_the_saddle": "C–O 1.93 Å", "log10_prefactor": 12.1}, {"step": "CH3C(O)2CHC(CH3)O* → CH3C(O)2CHC(CH2)O* + H*", "rev-vdW-DF2": [-0.69, 0.39, 10.0, 10.6, 11.0], "r²SCAN+rVV10": [-0.85, 0.31, 10.9, 11.3, 11.6], "optB88-vdW": [-0.63, 0.46, 9.3, 10.0, 10.5], "RPBE": [-0.6, 0.44, 9.6, 10.2, 10.6], "bonds_at_the_saddle": "C–H 1.33 Å", "log10_prefactor": 14.0}, {"step": "CH3C(O)2CHC(CH2)O* → CH3C(O)2CHC(CH)O* + H*", "rev-vdW-DF2": [-0.01, 0.65, 7.6, 8.6, 9.3], "r²SCAN+rVV10": [-0.03, 0.68, 7.3, 8.3, 9.1], "optB88-vdW": [0.07, 0.74, 6.7, 7.8, 8.6], "RPBE": [-0.02, 0.65, 7.6, 8.6, 9.3], "bonds_at_the_saddle": "C–H 1.49 Å", "log10_prefactor": 14.3}, {"step": "CH3C(O)2CHC(CH)O* → CH3C(O)2CHC(C)O* + H*", "rev-vdW-DF2": [0.02, 0.88, 5.0, 6.5, 7.5], "r²SCAN+rVV10": [0.0, 0.86, 5.2, 6.6, 7.6], "optB88-vdW": [0.08, 0.94, 4.4, 6.0, 7.1], "RPBE": [-0.16, 0.9, 4.8, 6.3, 7.4], "bonds_at_the_saddle": "C–H 1.44 Å", "log10_prefactor": 14.2}, {"step": "CH3C(O)2CHC(C)O* → CH3C(O)O* + CHC(C)O*", "rev-vdW-DF2": [-0.7, 0.84, 5.2, 6.8, 7.8], "r²SCAN+rVV10": [-0.75, 0.91, 4.5, 6.1, 7.3], "optB88-vdW": [-0.78, 0.81, 5.5, 7.0, 8.0], "RPBE": [-1.12, 0.7, 6.7, 7.9, 8.8], "bonds_at_the_saddle": "C–C 2.04 Å", "log10_prefactor": 14.1}, {"step": "CH3C(O)O* → CH2C(O)O* + H*", "rev-vdW-DF2": [-0.09, 0.9, 3.3, 4.8, 5.8], "r²SCAN+rVV10": [-0.29, 0.79, 4.6, 5.8, 6.6], "optB88-vdW": [0.02, 1.02, 2.1, 3.7, 4.9], "RPBE": [0.42, 1.38, -1.7, 0.6, 2.2], "bonds_at_the_saddle": "C–H 1.33 Å", "log10_prefactor": 12.7}, {"step": "CH2C(O)O* → CHC(O)O* + H*", "rev-vdW-DF2": [-0.22, 0.53, 9.1, 9.9, 10.5], "r²SCAN+rVV10": [-0.23, 8.7, 9.6, 10.2], "optB88-vdW": [-0.17, 0.58, 8.6, 9.5, 10.1], "RPBE": [-0.34, 0.39, 10.7, 11.2, 11.6], "bonds_at_the_saddle": "C–H 1.45 Å", "log10_prefactor": 14.6}, {"step": "CHC(C)O* → CCO* + CH*", "times": "3", "rev-vdW-DF2": [-1.02, 0.78, 5.9, 7.3, 8.3], "r²SCAN+rVV10": [-1.13, 0.82, 5.5, 7.0, 8.0], "optB88-vdW": [-0.9, 0.75, 6.2, 7.6, 8.5], "RPBE": [-0.99, 0.79, 5.8, 7.2, 8.2], "bonds_at_the_saddle": "C–C 2.17 Å", "log10_prefactor": 14.2}, {"step": "CCO* → CO* + C*", "times": "3", "rev-vdW-DF2": [-0.96, 0.61, 6.7, 7.8, 8.5], "r²SCAN+rVV10": [-1.12, 0.61, 6.7, 7.8, 8.5], "optB88-vdW": [-0.95, 0.65, 6.3, 7.4, 8.2], "RPBE": [-1.0, 0.6, 6.8, 7.8, 8.5], "bonds_at_the_saddle": "C–C 1.79 Å", "log10_prefactor": 13.1}, {"step": "CH* → C* + H*", "times": "5", "rev-vdW-DF2": [0.09, 1.03, 3.5, 5.2, 6.5], "r²SCAN+rVV10": [0.01, 1.06, 3.3, 5.0, 6.3], "optB88-vdW": [0.13, 1.09, 2.9, 4.8, 6.1], "RPBE": [0.14, 1.08, 3.0, 4.8, 6.1], "bonds_at_the_saddle": "C–H 1.46 Å", "log10_prefactor": 14.3}, {"step": "CHC(O)O* + O* → CC(O)O* + OH*", "rev-vdW-DF2": [0.2, 0.73, 6.4, 7.6, 8.4], "r²SCAN+rVV10": [0.21, 0.77, 6.0, 7.2, 8.0], "optB88-vdW": [0.29, 0.79, 5.8, 7.0, 7.9], "RPBE": [0.06, 0.81, 5.5, 6.8, 7.7], "bonds_at_the_saddle": "C–H 1.38 Å, H–O 1.26 Å", "log10_prefactor": 14.0}, {"step": "CC(O)O* → CO2* + C*", "rev-vdW-DF2": [-0.49, 0.61, 7.7, 8.8, 9.6], "r²SCAN+rVV10": [-0.72, 0.63, 7.5, 8.6, 9.4], "optB88-vdW": [-0.42, 0.59, 7.9, 8.9, 9.7], "RPBE": [-0.15, 0.55, 8.3, 9.3, 10.0], "bonds_at_the_saddle": "C–C 2.05 Å", "log10_prefactor": 14.1}, {"step": "CO2* → CO2(g)", "times": "6", "rev-vdW-DF2": [0.3, 0.3, 13.0, 13.1, 13.1], "r²SCAN+rVV10": [0.59, 0.59, 10.5, 11.6, 12.3], "optB88-vdW": [0.24, 0.24, 13.0, 13.1, 13.1], "RPBE": [-0.64, 0.0, 13.0, 13.1, 13.1], "log10_prefactor": 15.7}, {"step": "CO* + O* → CO2*", "times": "5", "rev-vdW-DF2": [0.86, 0.95, 2.3, 4.0, 5.2], "r²SCAN+rVV10": [0.84, 1.04, 1.4, 3.3, 4.6], "optB88-vdW": [0.95, 1.0, 1.4, 3.2, 4.5], "RPBE": [1.14, 1.14, -0.6, 1.6, 3.1], "bonds_at_the_saddle": "C–O 1.71 Å", "log10_prefactor": 12.4}, {"step": "2 OH* → H2O* + O*", "times": "21/2", "rev-vdW-DF2": [0.47, 0.47, 9.8, 10.8, 11.4], "r²SCAN+rVV10": [0.59, 0.59, 8.5, 9.7, 10.6], "optB88-vdW": [0.47, 0.47, 9.8, 10.8, 11.3], "RPBE": [0.35, 0.35, 10.9, 11.2, 11.5], "bonds_at_the_saddle": "O–H 1.22 Å, H–O 1.22 Å", "log10_prefactor": 14.9}, {"step": "H2O* → H2O(g)", "times": "21/2", "rev-vdW-DF2": [0.56, 0.56, 9.5, 10.3, 10.9], "r²SCAN+rVV10": [0.72, 0.72, 7.8, 9.0, 9.7], "optB88-vdW": [0.56, 0.56, 9.5, 10.3, 10.9], "RPBE": [0.14, 0.14, 13.0, 13.1, 13.1], "log10_prefactor": 15.3}, {"step": "H* + O* → OH*", "times": "20", "rev-vdW-DF2": [-0.02, 0.82, 5.0, 6.5, 7.5], "r²SCAN+rVV10": [-0.02, 0.93, 3.8, 5.5, 6.7], "optB88-vdW": [-0.04, 0.86, 4.6, 6.1, 7.2], "RPBE": [-0.07, 0.84, 4.8, 6.2, 7.3], "bonds_at_the_saddle": "O–H 1.40 Å", "log10_prefactor": 13.6}]}, {"dose": "O3", "sum": "69/2 O3(g) + 9 C* → 9 CO2(g) + 69/2 O2(g) + 33/2 O*", "steps": [{"step": "O3(g) → O2* + O*", "times": "69/2", "note": "No minimum was found for O3*, whose pieces stand for it.", "rev-vdW-DF2": [-5.43, 0.0, 5.1, 5.0, 5.0], "r²SCAN+rVV10": [-5.93, 0.0, 5.1, 5.0, 5.0], "optB88-vdW": [-5.52, 0.0, 5.1, 5.0, 5.0], "RPBE": [-4.49, 0.0, 5.1, 5.0, 5.0]}, {"step": "O2* → O2(g)", "times": "69/2", "rev-vdW-DF2": [2.0, 2.0, -4.0, -0.4, 2.1], "r²SCAN+rVV10": [1.94, 1.94, -3.5, 0.0, 2.5], "optB88-vdW": [2.02, 2.02, -4.3, -0.6, 1.9], "RPBE": [1.32, 1.32, 3.2, 5.5, 7.1], "log10_prefactor": 17.1}, {"step": "C* + O* → CO*", "times": "9", "rev-vdW-DF2": [-0.7, 1.42, -2.4, 0.2, 2.1], "r²SCAN+rVV10": [-0.64, 1.54, -3.7, -0.9, 1.2], "optB88-vdW": [-0.81, 1.34, -1.6, 0.9, 2.7], "RPBE": [-1.04, 1.44, -2.6, 0.1, 2.0], "bonds_at_the_saddle": "C–O 2.00 Å", "log10_prefactor": 12.7}, {"step": "CO* + O* → CO2*", "times": "9", "values": "as above"}, {"step": "CO2* → CO2(g)", "times": "9", "values": "as above"}]}]}, "competing_reactions": {"fastest_steps_of_each_reactant_and_ligand": {"Ir(acac)3*": [{"step": "Ir(acac)3* → Ir(CH3C(O)CHC(CH2)O)(acac)2* + H*", "values": "as above"}, {"step": "Ir(acac)3* + O* → Ir(CH3C(O)CHC(CH2)O)(acac)2* + OH*", "rev-vdW-DF2": [-2.04, 0.77, 5.0, 6.2, 7.1], "r²SCAN+rVV10": [-2.48, 0.79, 4.8, 6.1, 7.0], "optB88-vdW": [-1.82, 0.8, 4.7, 5.9, 6.9], "RPBE": [0.87, 3.9, 5.4, 6.4], "bonds_at_the_saddle": "C–H 1.56 Å, H–O 1.09 Å", "log10_prefactor": 13.0}, {"step": "Ir(acac)3* + O* → Ir(acac)2* + CH3C(O)2CHC(CH3)O*", "note": "Its top is the highest of several saddles.", "rev-vdW-DF2": [-1.99, 1.53, -2.8, 0.1, 2.1], "r²SCAN+rVV10": [-2.26, 1.55, -3.0, -0.1, 1.9], "optB88-vdW": [-1.7, 1.48, -2.2, 0.5, 2.5], "RPBE": [-0.83, 1.76, -5.3, -2.0, 0.3], "bonds_at_the_saddle": "Ir–O 2.06 Å, C–O 2.75 Å", "log10_prefactor": 13.5}, {"step": "Ir(acac)3* → Ir(acac)3(g)", "rev-vdW-DF2": [3.12, 3.12, -10.8, -5.0, -1.0], "r²SCAN+rVV10": [3.92, 3.92, -19.4, -12.1, -7.0], "optB88-vdW": [3.13, 3.13, -11.0, -5.2, -1.1], "RPBE": [-0.43, 0.0, 13.0, 13.1, 13.1], "log10_prefactor": 22.4}], "acac*": [{"step": "acac* → CH3C(CH)O* + CH3CO*", "rev-vdW-DF2": [-0.74, 0.41, 9.0, 9.8, 10.3], "r²SCAN+rVV10": [-0.91, 0.4, 9.1, 9.8, 10.4], "optB88-vdW": [-0.71, 0.41, 9.0, 9.7, 10.3], "RPBE": [-0.7, 0.35, 9.7, 10.3, 10.8], "bonds_at_the_saddle": "C–C 1.95 Å", "log10_prefactor": 13.4}, {"step": "acac* → CH3C(O)CHC(CH2)O* + H*", "rev-vdW-DF2": [-0.56, 0.52, 7.8, 8.6, 9.1], "r²SCAN+rVV10": [-0.78, 0.38, 9.3, 9.8, 10.2], "optB88-vdW": [-0.48, 0.62, 6.8, 7.7, 8.4], "RPBE": [-0.16, 0.88, 4.0, 5.4, 6.4], "bonds_at_the_saddle": "C–H 1.34 Å", "log10_prefactor": 13.1}, {"step": "acac* + O* → CH3C(O)CHC(CH2)O* + OH*", "rev-vdW-DF2": [-0.58, 0.87, 4.3, 5.7, 6.7], "r²SCAN+rVV10": [-0.8, 0.94, 3.6, 5.1, 6.2], "optB88-vdW": [-0.51, 0.86, 4.4, 5.8, 6.8], "RPBE": [-0.23, 0.92, 3.8, 5.3, 6.3], "bonds_at_the_saddle": "C–H 1.40 Å, H–O 1.20 Å", "log10_prefactor": 13.4}]}, "the_precursor_alone": {"about": "One dose and purge of the precursor on the clean face at 400 °C, in rev-vdW-DF2's simulation.", "gases_given_off_less_taken_up_per_nm2": {"H2(g)": 5.7, "CO(g)": 2.4, "H2O(g)": 0.9, "Ir(acac)3(g)": -0.62, "CO2(g)": 0.23}, "left_on_each_nm2": {"C*": 6.7}, "one_of_its_routes": "Ir(acac)3(g) → Ir(s) + 4 CO(g) + 17/2 H2(g) + 2 H2O(g) + 11 C*", "steps": [{"step": "Ir(acac)3(g) → Ir(acac)3*", "values": "as above"}, {"step": "Ir(acac)3* → Ir(CH3C(O)CHC(CH2)O)(acac)2* + H*", "values": "as above"}, {"step": "Ir(CH3C(O)CHC(CH2)O)(acac)2* → Ir(acac)2* + CH3C(O)CHC(CH2)O*", "values": "as above"}, {"step": "Ir(acac)2* → Ir(acac)* + acac*", "values": "as above"}, {"step": "Ir(acac)* → Ir(CH3C(O)CHC(CH2)O)* + H*", "values": "as above"}, {"step": "Ir(CH3C(O)CHC(CH2)O)* → Ir* + CH3C(O)CHC(CH2)O*", "values": "as above"}, {"step": "CH3C(O)CHC(CH2)O* → CH2C(O)CHC(CH2)O* + H*", "times": "2", "values": "as above"}, {"step": "CH2C(O)CHC(CH2)O* → CH2C(O)CHC(CH)O* + H*", "times": "2", "values": "as above"}, {"step": "acac* → CH3C(CH)O* + CH3CO*", "values": "as above"}, {"step": "CH2C(O)CHC(CH)O* → CHC(O)CHC(CH)O* + H*", "times": "2", "values": "as above"}, {"step": "CHC(O)CHC(CH)O* → CHC(O)CC(CH)O* + H*", "times": "2", "values": "as above"}, {"step": "CHC(O)CC(CH)O* → CHC(O)CCO* + CH*", "times": "2", "values": "as above"}, {"step": "CHC(O)CCO* → CHC(C)O* + CO*", "times": "2", "values": "as above"}, {"step": "CH3C(CH)O* → CH3CCH* + O*", "rev-vdW-DF2": [-0.37, 0.93, 3.8, 5.5, 6.6], "r²SCAN+rVV10": [-0.31, 1.01, 2.9, 4.7, 6.0], "optB88-vdW": [-0.35, 0.95, 3.6, 5.3, 6.4], "RPBE": [-0.37, 0.98, 3.3, 5.0, 6.2], "bonds_at_the_saddle": "C–O 1.92 Å", "log10_prefactor": 13.6}, {"step": "CHC(C)O* → CCO* + CH*", "times": "2", "values": "as above"}, {"step": "CH3CCH* → CH2CCH* + H*", "rev-vdW-DF2": [-0.16, 0.63, 7.1, 8.1, 8.8], "r²SCAN+rVV10": [-0.28, 7.8, 8.7, 9.3], "optB88-vdW": [-0.09, 0.72, 6.2, 7.4, 8.2], "RPBE": [0.02, 0.78, 5.5, 6.8, 7.7], "bonds_at_the_saddle": "C–H 1.45 Å", "log10_prefactor": 13.7}, {"step": "CH2CCH* → CHCCH* + H*", "rev-vdW-DF2": [0.34, 1.22, 1.9, 3.9, 5.3], "r²SCAN+rVV10": [0.24, 1.21, 2.0, 4.0, 5.4], "optB88-vdW": [0.42, 1.32, 0.8, 3.0, 4.5], "RPBE": [0.43, 1.31, 1.0, 3.1, 4.7], "bonds_at_the_saddle": "C–H 1.34 Å", "log10_prefactor": 14.6}, {"step": "CH3CO* → CH3C* + O*", "rev-vdW-DF2": [-0.1, 0.56, 7.4, 8.4, 9.1], "r²SCAN+rVV10": [-0.14, 0.6, 7.0, 8.0, 8.8], "optB88-vdW": [-0.07, 0.53, 7.7, 8.7, 9.4], "RPBE": [-0.12, 0.56, 7.5, 8.5, 9.2], "bonds_at_the_saddle": "C–O 1.99 Å", "log10_prefactor": 13.3}, {"step": "CHCCH* → CHC* + CH*", "rev-vdW-DF2": [-0.79, 0.97, 3.1, 4.8, 6.1], "r²SCAN+rVV10": [-0.91, 1.0, 2.8, 4.5, 5.8], "optB88-vdW": [-0.72, 1.04, 2.4, 4.2, 5.5], "RPBE": [-0.77, 1.0, 2.7, 4.5, 5.8], "bonds_at_the_saddle": "C–C 1.75 Å", "log10_prefactor": 13.3}, {"step": "CCO* → CO* + C*", "times": "2", "values": "as above"}, {"step": "CH3C* → CH2C* + H*", "rev-vdW-DF2": [0.09, 0.8, 4.9, 6.2, 7.1], "r²SCAN+rVV10": [0.0, 0.78, 5.2, 6.5, 7.3], "optB88-vdW": [0.16, 0.87, 4.2, 5.6, 6.7], "RPBE": [0.24, 0.92, 3.7, 5.2, 6.2], "bonds_at_the_saddle": "C–H 1.53 Å", "log10_prefactor": 13.3}, {"step": "CH2C* → CHC* + H*", "rev-vdW-DF2": [-0.34, 0.41, 9.7, 10.2, 10.6], "r²SCAN+rVV10": [-0.43, 0.37, 10.1, 10.6, 10.9], "optB88-vdW": [-0.3, 0.44, 9.3, 9.9, 10.4], "RPBE": [-0.23, 0.5, 8.7, 9.5, 10.0], "bonds_at_the_saddle": "C–H 1.44 Å", "log10_prefactor": 13.8}, {"step": "CHC* → CH* + C*", "times": "2", "rev-vdW-DF2": [-0.58, 1.35, -0.8, 1.6, 3.3], "r²SCAN+rVV10": [-0.71, 1.35, -0.9, 1.6, 3.3], "optB88-vdW": [-0.47, 1.4, -1.4, 1.1, 2.9], "RPBE": [-0.56, 1.35, -0.8, 1.6, 3.3], "bonds_at_the_saddle": "C–C 1.95 Å", "log10_prefactor": 13.5}, {"step": "CO* → CO(g)", "times": "4", "rev-vdW-DF2": [2.24, 2.24, -7.5, -3.5, -0.7], "r²SCAN+rVV10": [2.48, 2.48, -10.0, -5.6, -2.5], "optB88-vdW": [2.2, 2.2, -7.1, -3.2, -0.4], "RPBE": [1.87, 1.87, -3.6, -0.3, 2.0], "log10_prefactor": 16.2}, {"step": "CH* → C* + H*", "times": "7", "values": "as above"}, {"step": "2 H* → H2*, with no saddle by assumption", "times": "17/2", "note": "Many starts of H2* fell apart as they relaxed on the learned potential PET-MAD, so the simulation lets it split and rejoin with no saddle, beside any path that has one. DFT didn't test that.", "reaction_energy_eV": {"rev-vdW-DF2": 1.24, "r²SCAN+rVV10": 1.51, "optB88-vdW": 1.13, "RPBE": 1.04}}, {"step": "H2* → H2(g)", "times": "17/2", "rev-vdW-DF2": [0.05, 0.05, 11.7, 11.6, 11.6], "r²SCAN+rVV10": [0.07, 0.07, 11.5, 11.5, 11.4], "optB88-vdW": [0.06, 0.06, 11.5, 11.5, 11.5], "RPBE": [-0.03, 0.0, 12.6, 12.3, 12.2], "log10_prefactor": 12.1}, {"step": "Ir* → Ir(s)", "values": "as above"}, {"step": "H* + O* → OH*", "times": "4", "values": "as above"}, {"step": "2 OH* → H2O* + O*", "times": "2", "values": "as above"}, {"step": "H2O* → H2O(g)", "times": "2", "values": "as above"}]}, "by_thermodynamics": {"about": "Each reactant's most favourable overall reaction by itself or with the film, whatever its rate, among the calculated solids and this network's gases, by rev-vdW-DF2's free energy at 300 °C.", "Ir(acac)3": {"reaction": "Ir(acac)3(g) → Ir(s) + 27/4 C(s) + 3 CO2(g) + 21/4 CH4(g)", "electronic energy, and free energy at 200, 300 and 400 °C with each gas at 1 bar, in eV": {"rev-vdW-DF2": [-4.68, -9.81, -10.78, -11.72], "r²SCAN+rVV10": [-4.52, -9.65, -10.61, -11.55], "optB88-vdW": [-4.56, -9.69, -10.65, -11.59], "RPBE": [-5.51, -10.64, -11.61, -12.55]}, "agreement": "The functionals agree on the sign at 300 °C, where they differ by up to 1.00 eV, or 9% of its mean size."}, "O3": {"reaction": "3/2 Ir(s) + O3(g) → 3/2 IrO2(s)", "electronic energy, and free energy at 200, 300 and 400 °C with each gas at 1 bar, in eV": {"rev-vdW-DF2": [-5.52, -4.38, -4.16, -3.93], "r²SCAN+rVV10": [-6.27, -5.12, -4.9, -4.68], "optB88-vdW": [-5.96, -4.81, -4.59, -4.37], "RPBE": [-4.19, -3.04, -2.82, -2.6]}, "agreement": "The functionals agree on the sign at 300 °C, where they differ by up to 2.08 eV, or 51% of its mean size."}}, "decomposition_in_the_gas": {"method": "Single points in Gaussian bases in our DFT code, on PBE0-D3(BJ) structures, for the single steps that a search with the learned potential OrbMol-v2 found likeliest. Saddles have transition-state theory's rates, and bonds that break without one a ceiling, from rejoining at every collision. The rates are for 10 Pa of the vapour in 100 Pa of N2, and are forward ones alone, so less is lost where the products rejoin. Surfaces, chains and routes of several steps aren't counted, and can be far faster. Against 5 measured rates of silanes' and aluminium alkyls' eliminations at high pressure, the rates were off by a mean factor of 18.1 in ωB97M-V, 19.8 in PBE0-D3(BJ) and 86.0 in r²SCAN-D4. As free-energy barriers, in ωB97M-V, 8 differences between them of over 0.2 eV (0.68 on average) were 29% off, and 100% had the right sign. So ωB97M-V missed our pass mark (tenfold, with differences under 50% off and 85% right in sign). No transition metal's rate was checked, nor the slowing at low pressure. These rates aren't in the simulation.", "Ir(acac)3": {"fastest_at_400_°C": "Ir(acac)3 → Ir(acac)2 + acac", "log10 of a ceiling on the calculated channels' forward rate per second at 200, 300 and 400 °C": {"ωB97M-V": [-12.3, -6.2, -2.0], "PBE0-D3(BJ)": [-11.5, -5.6, -1.4], "r²SCAN-D4": [-12.6, -6.5, -2.2], "ωB97M(2)": [-14.3, -7.9, -3.4]}}, "O3": {"fastest_at_400_°C": "O3 → O2 + O", "log10 of a ceiling on the calculated channels' forward rate per second at 200, 300 and 400 °C": {"ωB97M-V": [0.5, 1.8, 2.7], "PBE0-D3(BJ)": [0.5, 1.8, 2.7], "r²SCAN-D4": [-1.4, 0.2, 1.4], "ωB97M(2)": [0.3, 1.6, 2.5], "CCSD(T)": [-1.6, 0.1, 1.3]}}}}, "simulated_growth": {"about": "Simulated every 25 °C. Growth is the metal's atoms a nm² in the last cycle, and counts from 0.15. It's unlimited, as in chemical vapour deposition, if it's over 30 or if a dose of the precursor by itself still deposits over a quarter as much after 200 to 1,900 s of it, on the shared steps, which lack any traps or routes that this cycle's add. That deposit may then still be changing, by tenfold or more. What one reactant deposits otherwise is named at about that share, and etching is a net loss of the metal. Such rates assume an endless supply of gas. Self-limited growth needn't be saturated, since the cycle may clear the residues that stop a reactant by itself. A window is where growth is self-limited, the metal's share of the deposit is within 9 at.% of the film's, the precursor doesn't go on depositing with its residues, and no foreign solid is named. One is named only if it's favoured at the end of every dose (in unlimited growth, of the precursor's), among the elements and the incomplete set of compounds, nearly all binary, that were calculated. The face also has to hold over one atom a nm² of each of its foreign elements, even if only in whole ligands, so a solid may be favoured within a window too. Of several, the one that gains most for each of its atoms is named, though another may be more stable. Wherever growth passed those tests as self-limited, up to five cycles were also run with the precursor's dose 100 times as long, and likewise with that of any co-reactant with Al or Zn. The precursor's part of a deposit is its metal, and that co-reactant's is all the rest. Unless that part was then under 4.5 atoms a nm², or under 7.5 times the usual growth, whole runs followed with the dose 10 and 100 times as long, and one that swings gives its mean. A rise from one length to the next is steep if each usual dose's length adds over 0.15 atoms a nm², and over a quarter of the usual growth. Growth doesn't count as self-limited where that part passes 45 atoms a nm² (80 for the precursor on a metal, with a co-reactant of Si or B, or with one of Al or Zn where the precursor alone deposits under 0.15) with or after a steep rise, even if it then levels off. Where the hundredfold dose gave under 45, but over 13.5 and over 22.5 times the usual growth, a dose 1,000 times as long was run too, which counts only if its own rise is steep. All those runs start from the clean face, which a longer dose can poison sooner, so a rise can be missed. The amounts are given up to 400 °C, and not for the further runs. All four functionals put every checked deposition from a halide, a carbonyl or RuO4 too far uphill, by about half of its enthalpy's mean size, so a lack of growth, or etching, may be false even where they agree.", "doubt": "The precursor's carbon has no sink in the model's main runs, so any that stays shuts the face, and limits the growth by assumption. A lack of deposition by the precursor alone, or a window's upper end, is therefore no sign that it's stable. In the other limit, if its carbon can also become graphite with no barrier, which may be too easy, the precursor alone first goes on depositing at 250 °C in rev-vdW-DF2. Only bare C atoms and chains become graphite, so any other fragments can jam the face, and delay that by over 100 K. IrO2 or IrO3 leaves as fast as its vapour pressure in the model allows at 325 to 650 °C in rev-vdW-DF2; 500 to 650 °C in r²SCAN+rVV10; 350 to 650 °C in optB88-vdW. That rate is an upper bound, and the pressure can be several powers of ten off, so any etching, onset or end of growth there is unsure. Up to 400 °C the film is etched as IrO3 in only some functionals (375 to 400 °C in rev-vdW-DF2; 400 °C in optB88-vdW; 50 to 400 °C in RPBE), so that may be their error. At 50 °C that gas's vapour pressure is about 1e-21 Pa in rev-vdW-DF2, 1e-30 Pa in r²SCAN+rVV10, 1e-22 Pa in optB88-vdW and 1e2 Pa in RPBE. Near or below the simulated amounts of C*, DFT's layers rebuild the face or react, so their saturation is unsure, and a real face may go on reacting. Whether rev-vdW-DF2 has a window rests on which adsorbates are assumed to crowd each other.", "rev-vdW-DF2": {"outcomes": {"50 °C": "no growth of Ir, with solid IrO2 favoured", "75 to 350 °C": "self-limited growth", "375 to 650 °C": "etching"}, "°C": [100, 150, 200, 250, 300, 350, 400], "Ir in a cycle": [0.86, 0.88, 0.9, 0.9, 0.83, 0.43, -5.9], "Ir from the precursor alone, with no sink for its carbon": [0, 0, 0, 0, 0, 0, 0], "Ir from the precursor alone, if its residues can form solids, and its carbon graphite, with no barrier": [0, 0.019, 0.036, 0.3, 3.0, 23, 130], "C left in broken ligands by its first dose": [10, 10, 8.9, 7.7, 6.7, 6.7, 6.7], "at_50_°C_where_the_cycles_give_no_growth": {"left_on_each_nm2": {"O*": 13, "OC(O)CC(O)O*": 3.6, "CC(O)CC(O)O*": 0.25, "CH3C(CH)O*": 0.17}}}, "r²SCAN+rVV10": {"outcomes": {"50 to 100 °C": "no growth of Ir, with solid IrO2 favoured", "125 to 525 °C": "self-limited growth", "550 °C": "no growth of Ir", "575 to 650 °C": "etching"}, "°C": [100, 150, 200, 250, 300, 350, 400], "Ir in a cycle": [0.011, 0.79, 0.91, 0.88, 0.87, 0.86, 0.82], "Ir from the precursor alone, with no sink for its carbon": [0, 0, 0, 0, 0, 0, 0], "Ir from the precursor alone, if its residues can form solids, and its carbon graphite, with no barrier": [0, 0.007, 0.0057, 0.055, 0.98, 8.8, 57], "C left in broken ligands by its first dose": [8.5, 9.4, 9.3, 8.4, 7.3, 6.8, 6.8], "at_100_°C_where_the_cycles_give_no_growth": {"left_on_each_nm2": {"O*": 13, "OC(O)CC(O)O*": 3.4, "CH3C(CH)O*": 0.29, "Ir(CH3C(O)CHC(CH2)O)(acac)*": 0.14}, "most_limiting_step": "OC(O)CC(O)O* → CC(O)O* + CO2*, in the dose and purge of O3. Its barrier on the bare face is 1.27 eV. Made ten times faster both ways, it raises the growth a few cycles later from 0.011 to 0.098, the most of 38 tried that pile up no residue. Over the last 20 of 200 more cycles the mean growth is 0.068 with that haste, and 0.011 without."}}, "optB88-vdW": {"outcomes": {"50 °C": "no growth of Ir, with solid IrO2 favoured", "75 to 375 °C": "self-limited growth", "400 to 650 °C": "etching"}, "°C": [100, 150, 200, 250, 300, 350, 400], "Ir in a cycle": [0.87, 0.89, 0.91, 0.92, 1.0, 0.84, -1.2], "Ir from the precursor alone, with no sink for its carbon": [0, 0, 0, 0, 0, 0, 0], "Ir from the precursor alone, if its residues can form solids, and its carbon graphite, with no barrier": [0, 0, 0.034, 0.55, 8.8, 110, 880], "C left in broken ligands by its first dose": [11, 11, 9.3, 7.7, 7.0, 6.8, 6.7], "at_50_°C_where_the_cycles_give_no_growth": {"left_on_each_nm2": {"O*": 13, "OC(O)CC(O)O*": 3.3, "CH3CO*": 0.41, "CH3C(O)O*": 0.4}, "most_limiting_step": "OC(O)CC(O)O* → CC(O)O* + CO2*, in the dose and purge of O3. Its barrier on the bare face is 1.17 eV. Made ten times faster both ways, it raises the growth a few cycles later from 0.0092 to 0.021, the most of 1 tried that pile up no residue. Over the last 20 of 200 more cycles the mean growth is 0.034 with that haste, and 0.0045 without."}}, "RPBE": {"outcomes": {"50 to 650 °C": "etching"}, "°C": [100, 150, 200, 250, 300, 350, 400], "Ir in a cycle": [-1500, -16000000, -15000000, -14000000, -12000000, -11000000, -10000000], "Ir from the precursor alone, with no sink for its carbon": [0, 0, 0, 0, 0, 0, 0], "Ir from the precursor alone, if its residues can form solids, and its carbon graphite, with no barrier": [0, 0, 0, 0, 0, 0, 0], "C left in broken ligands by its first dose": [0, 0, 0, 0, 0, 0, 0]}, "rev-vdW-DF2, if every adsorbate crowds every other": {"50 to 200 °C": "no growth of Ir, with solid C favoured", "225 to 325 °C": "no growth of Ir, with solid IrO2 favoured", "350 °C": "etching, with solid IrO2 favoured", "375 to 650 °C": "etching"}}, "one_simulated_cycle": {"about": "Cycle 3 of rev-vdW-DF2's simulation at 225 °C, on each nm². Only the largest amounts are given.", "doses": [{"dose": "Ir(acac)3", "gases_given_off_less_taken_up": {"H2O(g)": 7.7, "CO2(g)": 5.1, "H2(g)": 1.4, "CO(g)": 0.96, "Ir(acac)3(g)": -0.91}, "left_after_its_purge": {"C*": 5.9, "CHCCH*": 0.16}}, {"dose": "O3", "gases_given_off_less_taken_up": {"O2(g)": 26000000, "O3(g)": -17000000, "CO2(g)": 7.6, "H2O(g)": 0.48}, "left_after_its_purge": {"O*": 13}}]}, "simulated_window_up_to_400_°C": {"rev-vdW-DF2": "75 to 350 °C", "r²SCAN+rVV10": "125 to 400 °C", "optB88-vdW": "75 to 375 °C", "RPBE": "none", "agreement": "The functionals disagree on whether there is one.", "rev-vdW-DF2, if every adsorbate crowds every other": "none", "rev-vdW-DF2, if the steps whose tops weren't found have no barrier": "75 to 350 °C", "what the precursor's own deposition leaves of each window if its carbon can also become graphite with no barrier": {"rev-vdW-DF2": "75 to 225 °C", "r²SCAN+rVV10": "125 to 250 °C", "optB88-vdW": "75 to 225 °C"}, "caveat": "Within rev-vdW-DF2's window, a long dose of the precursor by itself favours solid C. It might go on decomposing on that solid, which the model can't show, so a real window may end far lower.", "solids_within_a_cycle": "At 225 °C rev-vdW-DF2 favours solid C after Ir(acac)3, by 0.59 eV an atom; and IrO2 after O3, by 0.49 eV an atom. The model keeps such atoms on top, for another dose to remove, so a real film may be less pure, or that solid."}}